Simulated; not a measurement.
{"formula": "Cs2RbTlBr6", "space_group": "P2_1/c", "property": "Bader charges", "method": {"name": "r²SCAN+rVV10, with Bader's analysis of the density", "program": "our DFT code", "known_error": "In our tests on over 100 crystals, our DFT code's and VASP's mean charges of an element differed by 0.01 e in the median, and by about 0.3 e at most, in perchlorates, where our DFT code's match a calculation with all the electrons."}, "notes": ["A Bader charge is not an oxidation state: in a salt it's usually smaller, and in an alloy it also counts how the atoms share the space.", "Our own script averages the atoms' charges, and gives any maximum of the density on a bond between two like atoms of a non-metal or metalloid to those atoms.", "The values leave out spin–orbit coupling.", "The remaining notes are on the crystal's structure and ground state.", "The gap of a halide in r²SCAN+rVV10 is typically 25 to 35% too narrow, by our tests."], "structure": {"cell": {"a": 7.807, "b": 8.623, "c": 14.133, "beta": 123.44}, "sites": [["Cs", "4e", 0.2878, 0.0798, 0.7548], ["Rb", "2a", 0, 0, 0], ["Tl", "2d", 0.5, 0, 0.5], ["Br", "4e", 0.1964, 0.013, 0.2721], ["Br", "4e", 0.2382, 0.6641, 0.0361], ["Br", "4e", 0.3752, 0.2202, 0.0396]], "relaxed_in": "r²SCAN+rVV10", "starting_structure": "a calculated one from the Alexandria database"}, "values": {"mean_charges_e": {"Cs": 0.86, "Rb": 0.83, "Tl": 1.19, "Br": -0.62}, "mean_basin_volumes_Å3": {"Cs": 40.5, "Rb": 27.7, "Tl": 19.3, "Br": 42.9}}, "ground_state": {"method": "r²SCAN+rVV10", "program": "our DFT code", "energy_above_hull_meV_per_atom": 29, "magnetic_order": "none"}, "notes_on_the_results": {"notes": ["The basins leave out 3% of the cell, where the density is under 0.001 electrons per bohr³."]}, "run_times": {"this_property": ["Our DFT code, r²SCAN+rVV10 single point with Bader charges (20 atoms, 60 k-points): 27 s on 16 vCPUs (Intel Xeon)."]}}